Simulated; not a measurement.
{"formula": "KRuInH6", "space_group": "P312", "property": "orbital make-up of the electronic states", "method": {"name": "r²SCAN, with Löwdin's projections of the states", "program": "our DFT code", "known_error": "In our tests on 61 crystals, our DFT code and VASP agreed within 0.05 eV on a centre and 1 point on a share nine times in ten, but another choice of orbitals often changes a share by 10 to 60% of itself, and typically moves a centre by 0.1 eV, or by 0.3 for an early metal's d and 0.7 for a metal's p."}, "notes": ["Our DFT code projects the states on free atoms' orbitals, made orthogonal by Löwdin's method, and our own script averages over energy, so counts and shares are approximate.", "A shell's centre is the mean energy of the middle 80% of its filled states, over all its element's atoms, and its marks are the means around their 10% and 90% points. Its count includes its share of the bonds, so a formally empty shell has one too.", "Energies are from the valence-band top, and states are counted down to −12 eV, or −17 for K 3p, In 5s and In 5p. A shell may have gaps between its marks, so its centre is a mean and needn't be a level. Weight in a distant band can pull a mark far out, and the centre too.", "The shares of the highest filled and the lowest empty state are means over any states that are degenerate with them. Those within 0.3 eV can differ, since a flatter band nearby can outweigh that state.", "The rest of the states lies in shells that aren't named, such as most elements' outer s, or in no orbital, as between the atoms. Most metals' empty p shells aren't projected on, so their neighbours' counts and shares take in part of that weight.", "These states are calculated without spin–orbit coupling, which would split In 5p.", "The remaining notes are on the crystal's structure and ground state.", "The gap in r²SCAN is typically 20 to 30% too narrow, by our tests."], "values": {"filled_shells": {"K 3p": {"electrons_per_atom": 6.0, "centre_eV": -13.51, "lower_mark_eV": -13.6, "upper_mark_eV": -13.4}, "Ru 4d": {"electrons_per_atom": 7.5, "centre_eV": -1.36, "lower_mark_eV": -4.3, "upper_mark_eV": -0.1}, "In 5s": {"electrons_per_atom": 1.0, "centre_eV": -5.19, "lower_mark_eV": -7.1, "upper_mark_eV": -1.9}, "In 5p": {"electrons_per_atom": 1.6, "centre_eV": -2.92, "lower_mark_eV": -5.3, "upper_mark_eV": -0.4}, "H 1s": {"electrons_per_atom": 1.1, "centre_eV": -3.03, "lower_mark_eV": -5.7, "upper_mark_eV": -0.9}}, "shares_within_0.3_eV_of_the_valence_band_top_percent": {"Ru 4d": 82, "H 1s": 10, "In 5p": 5, "the rest": 2}, "shares_within_0.3_eV_of_the_conduction_band_bottom_percent": {"In 5p": 57, "Ru 4d": 24, "H 1s": 6, "In 5s": 5, "the rest": 8}, "shares_of_the_highest_filled_state_percent": {"Ru 4d": 92, "In 5p": 5, "H 1s": 1, "the rest": 2}, "shares_of_the_lowest_empty_state_percent": {"In 5p": 62, "Ru 4d": 24, "In 5s": 6, "H 1s": 4, "the rest": 4}}, "structure": {"cell": {"a": 4.713, "c": 6.056}, "sites": [["K", "1a", 0, 0, 0], ["Ru", "1d", "1/3", "2/3", 0.5], ["In", "1f", "2/3", "1/3", 0.5], ["H", "6l", 0.0823, 0.3773, 0.3212]], "relaxed_in": "r²SCAN", "starting_structure": "a calculated one from the Alexandria database"}, "ground_state": {"method": "r²SCAN", "program": "our DFT code", "energy_above_hull_meV_per_atom": 0, "magnetic_order": "none"}, "notes_on_the_results": {"notes": ["The highest energy at which K 3p holds most of the states is −13.42 eV, and the next band begins 5.75 eV above that."]}, "run_times": {"this_property": ["Our DFT code, r²SCAN single point with density of states (9 atoms, 144 k-points, 1,764-point k-mesh for the density of states): 10 s on 16 vCPUs (Intel Xeon)."]}}